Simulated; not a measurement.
{"formula": "SnO2", "space_group": "P4_2/mnm", "property": "a dopant's or impurity's charge states, levels and formation energy", "of": {"defect": "Ge on Sn's site"}, "series": ["Guests on Sn's site in SnO2 (P4_2/mnm)", "Ge on Sn's site in different crystals"], "results": {"r²SCAN": {"method": {"name": "r²SCAN supercell at one k-point, searched from several starting structures in PBEsol, corrected for its size, and set against HSE06's band edges, with the energies of the states that are stable or nearly so from a larger supercell of 144 atoms", "program": "VASP 6.6.1 for the supercells and the alignment of the band edges, and our DFT code for the host's permittivities, gap in HSE06 and competing phases, with our own scripts for the search, the relaxations and the size correction", "known_error": "As it's run here, against 16 measured levels of s and p elements on a site (12 in Si or Ge), this method was 0.09 eV off on average, or 7% of the gap (34% at worst), where guessing mid-gap is 31% off. That passed our mark. It gave no value for 2 more. The tests of the method as it's run here weren't blind: the calculation, and our rules for which values count, were refined after results on those cases had been seen, though nothing was fitted to them. Localised holes have come out as much as 0.8 eV too deep, which for Zn in Ga₂O₃ was 108% of the measured depth. Formation energies were checked only for 8 interstitial 3d metals in Si, and were 0.43 eV (16%) from measured ones on average, and mostly too low.", "formation_energies": "They are VASP's, all raised by 0.12 eV, which is our DFT code's difference from it on single points at a charge of 0, each with its own elements. That is because VASP's PAW files here are lighter."}, "values": {"host_band_gap_in_HSE06_eV": 2.85, "stable_charges": [1, 0], "transition_levels": [{"charges": "+1/0", "rests_on": "the carrier's orbital in the distorted cell without it, which avoids self-interaction", "above_valence_band_eV": 0.35, "below_conduction_band_eV": 2.5, "kind": "hole localised at the defect"}], "formation_energy_with_fermi_level_at_valence_band_top_eV": {"+2": 0.5, "+1": 0.18, "0": 0.53}, "formation_energy_with_fermi_level_in_mid_gap_eV": 0.53, "growth_for_these_energies": {"favours_the_defect": "most", "chemical_potentials_from_elements_at_0_K_eV": {"Ge": -3.25, "Sn": -3.41}, "in_equilibrium_with": ["solid GeO₂ from the Materials Project"]}, "unpaired_electrons": {"+1": 1, "0": 0}, "capture_of_a_carrier": {"charge_before": 1, "captures": "electron", "zero_phonon_line_eV": 2.5, "relaxation_energy_eV": 0.91, "mean_phonon_energy_meV": 55, "huang_rhys_factor": 16.6, "classical_barrier_to_nonradiative_capture_eV": 0.7, "emission_peak_if_radiative_eV": 1.59, "emission_width_at_300_K_eV": 0.59}}, "bader_charges": {"method": "Bader's partition of r²SCAN's density in our DFT code, on VASP's structures and spins, in units of e. They are usually much smaller than formal charges.", "by_the_cell's_charge": {"0": {"guest": 2.53, "atom_that_it_replaces": 2.63, "nearest_neighbours": [{"element": "O", "count": 6, "mean_charge": -1.29, "in_the_perfect_crystal": -1.31}]}}}, "second_code": {"method": "Our DFT code repeated the stable states in r²SCAN as single points on VASP's structures and spins, with its own PAW files and its own energies of the elements. It then searched each for a lower electronic state, with the spin free and the atoms held. The structures, the band edges, any change in a larger supercell and any hydrogen-like estimate are taken from the first calculation, so those aren't checked. For a localised carrier only the closed shell at its structure was repeated, since its energy is taken from that.", "levels_above_valence_band": {"(+1/0)": {"VASP_eV": 0.35, "dft_eV": 0.35, "difference_as_percent_of_the_gap": -0.1}}, "formation_energy_from_the_elements_in_mid_gap": {"VASP_eV": 0.57, "dft_eV": 0.69, "difference_as_percent": 20.7}, "search_by_charge": {"0": "It found no state more than 0.05 eV lower."}}}, "HSE06": {"method": {"name": "HSE06 supercell at one k-point, with the atoms relaxed from where r²SCAN left them after a search in PBEsol, and also from where the other hybrid did, and corrected for its size, with r²SCAN's changes of energy in a larger supercell of 144 atoms", "program": "Our DFT code, after the semilocal runs in VASP 6.6.1, with our own scripts for the search, the relaxations and the size correction", "known_error": "As it's run here, against 18 measured levels of s and p elements on a site (13 in Si or Ge), this method was 0.08 eV off on average, or 9% of the gap (36% at worst), and mostly too high, where guessing mid-gap is 32% off. That passed our mark. The tests of the method as it's run here weren't blind: the calculation, and our rules for which values count, were refined after results on those cases had been seen, though nothing was fitted to them. It usually binds a localised hole less deeply than the study in r²SCAN does."}, "values": {"stable_charges": null, "transition_levels": null}}, "DD-RSH-CAM": {"method": {"name": "DD-RSH-CAM supercell at one k-point, with the atoms relaxed from where r²SCAN left them after a search in PBEsol, and also from where the other hybrid did, and corrected for its size, with r²SCAN's changes of energy in a larger supercell of 144 atoms", "program": "Our DFT code, after the semilocal runs in VASP 6.6.1, with our own scripts for the search, the relaxations and the size correction", "known_error": "As it's run here, against 16 measured levels of s and p elements on a site (13 in Si or Ge), this method was 0.10 eV off on average, or 10% of the gap (42% at worst), and mostly too high, where guessing mid-gap is 31% off. That passed our mark. It gave no value for 2 more. The tests of the method as it's run here weren't blind: the calculation, and our rules for which values count, were refined after results on those cases had been seen, though nothing was fitted to them. Localised holes have come out over 1 eV too deep, which for Li in MgO is over 150% of the measured depth."}, "values": {"host_band_gap_eV": 4.14, "stable_charges": [2, 1, 0], "transition_levels": [{"charges": "+2/+1", "above_valence_band_eV": 1.12, "below_conduction_band_eV": 3.02}, {"charges": "+1/0", "above_valence_band_eV": 1.39, "below_conduction_band_eV": 2.75}], "capture_of_a_carrier": {"charge_before": 1, "captures": "electron", "zero_phonon_line_eV": 2.75, "relaxation_energy_eV": 1.42, "mean_phonon_energy_meV": 51, "huang_rhys_factor": 28.1, "classical_barrier_to_nonradiative_capture_eV": 0.31, "emission_peak_if_radiative_eV": 1.33, "emission_width_at_300_K_eV": 0.73}, "further_charges_may_be_stable": true}}}, "formation_energy_from_the_elements_in_mid_gap": {"about": "The guest comes from its element at 0 K, and any atom that it replaces returns to its own, so no compound limits their chemical potentials. The Fermi level is in the middle of HSE06's gap, and each method has its own lowest charge there. The elements have r²SCAN's structures and magnetic orders in each method, but for weak moments and moves worth under 0.05 eV, and any change that r²SCAN found in a larger supercell is added in each. Unless it's noted otherwise, the r²SCAN and rev-vdW-DF2 values are VASP's, shifted by our DFT code's difference from it on single points in r²SCAN. The HSE06 value comes from the same code and supercells as its levels, with no dispersion forces. The rev-vdW-DF2 value comes from single points in VASP on r²SCAN's structures and spins, at each charge within 0.5 eV of the lowest in r²SCAN. HSE06's and rev-vdW-DF2's formation energies haven't been checked against measurements.", "r²SCAN": {"program": "VASP, shifted towards our DFT code", "charge": 0, "energy_eV": 0.69}, "HSE06": {"no_value": "It isn't settled in this method."}, "rev-vdW-DF2": {"program": "VASP, shifted towards our DFT code", "charge": 0, "energy_eV": 0.35}, "agreement": {"on_the_sign": "they agree", "spread_eV": 0.34, "spread_as_percent_of_the_mean_size": 65}}, "explaining_quantities": {"about": "These are for the first supercell, and the charges that came out stable, except those whose energy is only an estimate. Each functional relaxes from the last one's structure, and stops once it's predicted to gain under 8 meV more (16 in r²SCAN, after its first step), so distances may be a few hundredths of an Å off its own minimum, or still the last one's. One k-point can split bonds that should be equal, by as much as 6% for a soft centre in a narrow gap, and so a splitting of that size doesn't show a real distortion. A guest's move off its site may be false too. Orbitals are Kohn–Sham ones at the supercell's one k-point, which misses the band edges, and count from that functional's own valence-band top with no correction for the cell's charge, so they aren't transition levels. The nearest atoms needn't all be bonded.", "host_band_edges_on_r²SCAN's_structure_with_the_mean_potentials_aligned": {"r²SCAN": {"valence_band_top_eV": 0.0, "conduction_band_bottom_eV": 1.8}, "HSE06": {"valence_band_top_eV": -0.92, "conduction_band_bottom_eV": 1.93}}, "host_static_permittivity_in_r²SCAN_principal_values": [9.6, 12.0, 12.0], "r²SCAN": {"moments_and_shares": "within VASP's atomic spheres", "nearest_atoms_of_the_replaced_atom_Å": {"O": [2.06, 2.06, 2.07, 2.07, 2.07, 2.07]}, "by_charge": {"+1": {"nearest_atoms_Å": {"O": [1.87, 1.92, 1.92, 1.93, 1.93, 2.04]}, "guest_off_its_site_Å": 0.11, "largest_move_of_a_host_atom_Å": 0.15, "percent_of_the_trapped_carrier_on_the_guest": 0}, "0": {"no_atom_moved_in_this_functional": true, "nearest_atoms_Å": {"O": [1.95, 1.95, 1.95, 1.95, 1.96, 1.96]}, "guest_off_its_site_Å": 0.0, "largest_move_of_a_host_atom_Å": 0.12, "the_cell's_moment_μB": 0, "highest_filled_orbital": {"eV": -0.1, "percent_on_the_guest": 0}, "lowest_empty_orbital": {"eV": 2.69, "percent_on_the_guest": 3}}}}, "HSE06": {"moments_and_shares": "Hirshfeld's and Voronoi's, in our DFT code", "nearest_atoms_of_the_replaced_atom_Å": {"O": [2.06, 2.06, 2.06, 2.06, 2.06, 2.06]}, "by_charge": {"+2": {"is_settled": false, "nearest_atoms_Å": {"O": [1.8, 1.91, 1.92, 1.95, 2.15]}, "guest_off_its_site_Å": 0.32, "largest_move_of_a_host_atom_Å": 1.09, "the_cell's_moment_μB": 0, "highest_filled_orbital": {"eV": -0.19, "percent_on_the_guest": 0}, "lowest_empty_orbital": {"eV": 3.66, "percent_on_the_guest": 1}}, "0": {"is_settled": false, "no_atom_moved_in_this_functional": true, "nearest_atoms_Å": {"O": [1.95, 1.95, 1.95, 1.95, 1.96, 1.96]}, "guest_off_its_site_Å": 0.0, "largest_move_of_a_host_atom_Å": 0.12, "the_cell's_moment_μB": 0, "highest_filled_orbital": {"eV": -0.1, "percent_on_the_guest": 0}, "lowest_empty_orbital": {"eV": 3.79, "percent_on_the_guest": 2}}}}, "DD-RSH-CAM": {"moments_and_shares": "Hirshfeld's and Voronoi's, in our DFT code", "nearest_atoms_of_the_replaced_atom_Å": {"O": [2.06, 2.06, 2.06, 2.06, 2.07, 2.07]}, "by_charge": {"+2": {"nearest_atoms_Å": {"O": [1.78, 1.78, 1.85, 1.93, 1.97, 2.38]}, "guest_off_its_site_Å": 0.36, "largest_move_of_a_host_atom_Å": 1.32, "the_cell's_moment_μB": 0, "highest_filled_orbital": {"eV": -0.18, "percent_on_the_guest": 0}, "lowest_empty_orbital": {"eV": 4.99, "percent_on_the_guest": 1}}, "+1": {"nearest_atoms_Å": {"O": [1.84, 1.92, 1.92, 1.92, 1.92, 2.09]}, "guest_off_its_site_Å": 0.15, "largest_move_of_a_host_atom_Å": 0.16, "the_cell's_moment_μB": 1, "moment_on_the_guest_μB": 0.01, "highest_filled_orbital": {"eV": -0.15, "percent_on_the_guest": 0}, "lowest_empty_orbital": {"eV": 3.94, "percent_on_the_guest": 1}}, "0": {"nearest_atoms_Å": {"O": [1.94, 1.94, 1.94, 1.94, 1.96, 1.96]}, "guest_off_its_site_Å": 0.0, "largest_move_of_a_host_atom_Å": 0.13, "the_cell's_moment_μB": 0, "highest_filled_orbital": {"eV": -0.08, "percent_on_the_guest": 0}, "lowest_empty_orbital": {"eV": 5.14, "percent_on_the_guest": 2}}}}}, "structure": {"host": {"relaxed_in": "r²SCAN", "relaxed_by": "our DFT code", "cell": {"a": 4.759, "c": 3.201}, "sites": [["Sn", "2a", 0, 0, 0], ["O", "4f", 0.3059, 0.3059, 0]], "starting_structure": "a measured one from the Crystallography Open Database"}, "defect_in_r²SCAN": {"supercell_vectors_Å": [[9.519, 0.0, 0.0], [0.0, 9.519, 0.0], [0.0, 0.0, 9.603]], "the_16_nearest_atoms_from_the_guest_by_charge_Å": {"+1": [["O", -0.85, 0.84, -1.44], ["O", 1.43, 1.28, 0.09], ["O", -1.28, -1.43, 0.09], ["O", -0.81, 0.81, 1.55], ["O", 0.93, -0.93, -1.41], ["O", 0.96, -0.96, 1.52], ["Sn", 0.07, -0.07, -3.1], ["Sn", 0.01, -0.01, 3.28], ["O", -1.4, 3.25, 0.07], ["O", -3.26, 1.4, 0.07], ["Sn", -2.32, 2.32, -1.52], ["Sn", -2.3, 2.3, 1.65], ["Sn", 2.42, 2.28, -1.52], ["Sn", -2.28, -2.42, -1.52], ["O", 1.52, -3.37, 0.09], ["O", 3.37, -1.52, 0.09]], "0": [["O", 0.89, -0.89, 1.49], ["O", -0.89, 0.88, 1.49], ["O", 0.89, -0.89, -1.49], ["O", -0.89, 0.88, -1.49], ["O", 1.38, 1.39, 0.0], ["O", -1.38, -1.39, 0.0], ["Sn", 0.0, 0.0, 3.16], ["Sn", 0.0, 0.0, -3.17], ["O", -1.47, 3.32, 0.0], ["O", 1.47, -3.32, 0.0], ["O", 3.32, -1.47, 0.0], ["O", -3.33, 1.47, 0.0], ["Sn", 2.35, 2.35, 1.59], ["Sn", -2.35, -2.35, 1.59], ["Sn", -2.35, -2.35, -1.59], ["Sn", 2.35, 2.35, -1.59]]}}}, "notes": {"on all the methods": ["Charges from +2 to −2 were calculated, in a supercell of 72 atoms whose images lie 9.5 Å apart. There, at one mean-value k-point, away from Γ, VASP relaxed 35 defect structures with PBEsol, and then, with r²SCAN, the best at each charge that the defect held. A relaxation stops, often at its first step in the second functional, once it is predicted to gain under 4 meV more in the first or 8 meV in the second (16 after its first step), and that gain is counted. One that runs out of steps may have up to 50 meV left. The size correction (after Kumagai and Oba) uses a static permittivity of 9.6 to 12.0 by axis. Of the structures in PBEsol, 16 began from random distortions, at charges of +2 and 0, and eleven of these came to no usable end. Where PBEsol left other forms near the best there, the lowest few were relaxed in r²SCAN too. That stage found no clearly lower state that is counted.", "An electron that might trap itself beside it wasn't sought.", "Every value leaves out spin–orbit coupling, which in r²SCAN hardly changes the host's gap.", "The host was relaxed with its symmetry kept. On a coarser k-mesh that both codes took, VASP's gap with the supercell's PAW files differs from our DFT code's in HSE06 by −0.016 eV (−0.5%), and in DD-RSH-CAM by −0.038 eV (−0.9%).", "DD-RSH-CAM's share of exact exchange comes from the electronic permittivity in r²SCAN, and wasn't made self-consistent. Fitted to the screening in the random-phase approximation on r²SCAN's bands, its inverse range is 1.46 Å⁻¹.", "The search can still miss a lower structure. In 91 settled defects of a random sample, twelve further random starting structures at each charge that they held lowered the least energy at some Fermi level by over 0.1 eV in 11, in r²SCAN's first supercell. The median of those falls was 0.4 eV (17% of the gap), and the largest 1.9 eV. Counting unstable charges too, 27 of 424 states fell by over 0.1 eV. This record's values include no such further random structures.", "To scale any error here, 0.1 eV is 3.5% of this crystal's gap in HSE06. The tests and other runs of ours that the methods' notes cite mostly used earlier builds of the programs."], "on r²SCAN": ["Aligned by the mean electrostatic potential, HSE06's valence-band top lies 0.92 eV below r²SCAN's, and its conduction-band bottom 0.13 eV above r²SCAN's, whose gap is 1.80 eV with the supercell's settings. Unless it is said below, a deep level stays put while those edges move, so its depth changes by that edge's shift.", "With r²SCAN, VASP also relaxed the states that are stable or nearly so in a larger supercell, of 144 atoms whose images lie 13.5 Å apart, and corrected them likewise. That changed their energies by +0.03 eV at +1 with the hole trapped and −0.02 eV at 0. The results include those changes, while the structures and the relaxation that follows a capture are the first cell's. Any other charge takes the change of the nearest one that was repeated without a trapped carrier. Counting from the valence-band top, the first cell alone gave (+1/0) at 0.40 eV.", "At the level (+1/0) the hole is localised on a single O (one with 1 Ge and 2 Sn neighbours). Its energy is taken from the orbital that it empties, in the distorted cell with that orbital filled, since r²SCAN would spread it out, and moves with the valence-band top from r²SCAN to HSE06.", "At a charge of 0, it has 6 O at 1.95 Å, where Sn had 6 O at 2.06 Å. At a charge of +1 the defect has the localised hole. 73% of its orbital is on one O. The O's bond to Ge, of 1.95 Å, lengthens by 0.09 Å, and its 2 bonds to Sn, of 2.09 Å, lengthen by 0.11 Å.", "At a charge of +2 it or the atoms near it can rearrange, but the best such structure that was found misses being stable by 0.32 eV where it comes nearest: it has 6 O at 1.81 to 2.11 Å, where Sn had 6 O at 2.06 Å, and lies 0.3 Å off the site, and one O atom has moved 1.0 Å off its site, and two O have formed a bond of 1.55 Å.", "At a charge of +1 the defect can capture an electron from the conduction-band bottom, which frees 2.50 eV. The atoms then move, by 2.1 amu^½ Å in mass-weighted distance, and give 0.91 eV to phonons, so the emission peaks at 1.59 eV. Of that relaxation, 0.30 eV is the correction for the cell's size, mostly for the ions' polarisation beyond it. The motion and its forces are only those within the cell. By the forces that set off that motion, the phonons' mean energy is 55 meV, and so the Huang–Rhys factor is 17. That makes the band 0.52 eV wide at half its height in the cold, and 0.59 eV at 300 K. The two states' parabolas cross 0.70 eV up, which is the classical barrier to capture without light. Any error in HSE06's gap passes into these energies. Stiff modes rule the phonons' mean energy, so the Huang–Rhys factor is a lower bound. In our tests of an earlier version of this method in GaN, emission peaks were 0.15 to 0.9 eV too low, or 4 to 26% of its gap.", "By this method a hole also traps itself in the perfect crystal, by 0.19 eV, so no more than the rest of its depth binds it to the defect.", "O₂ is taken as no richer than at 1000 K and 1 bar, and all else is at 0 K.", "HSE06 often makes so wide a gap too narrow, by a few tenths of an eV or, in the widest, by over 2 eV, so levels may lie further from one edge or both than is given, and one just inside the true gap may be missed. The edges' error also passes into the formation energies of charged states, and of those with a shallow or localised carrier.", "The chemical potentials rest on energies at 0 K in r²SCAN, by our DFT code, of the elements, the host and any competing phases, each relaxed within its symmetry and searched for lower magnetic states in small cells. Those phases were picked from lists of known and predicted crystals by earlier calculations and learned potentials' estimates, so one may have been missed. Unmeasured cells that seem to be only the host with a little of the guest weren't counted.", "The formation energy depends only on the difference between the two chemical potentials, and other pairs may give the same.", "Only the nearest neighbours are listed, so longer bonds may be left out."], "on HSE06": ["Our DFT code then relaxed the perfect cell and four of the defect's structures in HSE06, on the same lattice. The perfect cell's atoms hardly moved. The valence-band top and the gap of 2.86 eV are HSE06's by our DFT code for the crystal's own cell, whose atoms were relaxed likewise, but on a k-mesh and with its symmetry kept. That widened the gap by 0.01 eV.", "At each structure's end our DFT code searched for a lower electronic state, with the net spin free. The atoms were held in that search, so it can miss a state that is lower only once they have moved. For the states that count it found none more than 0.03 eV lower.", "At a charge of +2 the defect was also relaxed from the structure and spin that it has in DD-RSH-CAM, which gave no clearly lower state that it holds tightly.", "With r²SCAN, VASP also relaxed the states that are stable or nearly so in a larger supercell, of 144 atoms whose images lie 13.5 Å apart, and corrected them likewise. That changed their energies by +0.03 eV at +1 and −0.02 eV at 0. HSE06 wasn't run in that cell, and its energies at those charges are given the same changes. Any other charge takes the change of the nearest one that was repeated without a trapped carrier. Where its own hole is spread and not trapped, that state takes the change of the one without it.", "Its levels in HSE06 aren't settled, since the study in r²SCAN, with self-interaction taken out, traps a hole on it, and the hybrid binds it less than that study does, and by under 0.6 eV if at all, starting from a structure from that study.", "Counting from the valence-band top, the study from r²SCAN's energies, in HSE06's gap of 2.85 eV on r²SCAN's structure, has (+1/0) at 0.35 eV. That study's energy at a charge of +1 isn't plain r²SCAN's, whose self-interaction tends to spread a carrier. The trapped hole's energy is taken from its orbital, as calculated in the same structure without that carrier.", "These further numbers aren't settled. By HSE06's own states, at +2, +1 and 0, the metastable (+1/0) lies 0.12 eV above the valence-band top, and (+2/0) lies 0.16 eV above the valence-band top."], "on DD-RSH-CAM": ["Our DFT code then relaxed the perfect cell and four of the defect's structures in DD-RSH-CAM, on the same lattice. The perfect cell's atoms moved by up to 0.01 Å, which gained 0.02 eV, and the defect's structures were given the same moves beforehand. The valence-band top and the gap of 4.14 eV are DD-RSH-CAM's by our DFT code for the crystal's own cell, whose atoms were relaxed likewise, but on a k-mesh and with its symmetry kept. That widened the gap by 0.02 eV. DD-RSH-CAM's share of exact exchange falls from 100% at short range to 24% at long range, which is the inverse of the crystal's electronic permittivity, and is half way between at 0.3 Å.", "At each structure's end our DFT code searched for a lower electronic state, with the net spin free. The atoms were held in that search, so it can miss a state that is lower only once they have moved. For the states that count it found none more than 0.03 eV lower.", "At a charge of +2 the defect was also relaxed from the structure and spin that it has in HSE06, which gave no clearly lower state that it holds tightly.", "With r²SCAN, VASP also relaxed the states that are stable or nearly so in a larger supercell, of 144 atoms whose images lie 13.5 Å apart, and corrected them likewise. That changed their energies by +0.03 eV at +1 and −0.02 eV at 0. DD-RSH-CAM wasn't run in that cell, and its energies at those charges are given the same changes. Any other charge takes the change of the nearest one that was repeated without a trapped carrier. Where its own hole is spread and not trapped, that state takes the change of the one without it.", "As the Fermi level rises through the gap, the defect's charge goes from +2 to +1, then 0. (+2/+1) lies 1.12 eV above the valence-band top and 3.02 eV below the conduction-band bottom. (+1/0) lies 1.39 eV above the valence-band top and 2.75 eV below the conduction-band bottom. No negative state was found to be stable in the gap.", "Counting from the valence-band top, the study from r²SCAN's energies, in HSE06's gap of 2.9 eV, has (+1/0) at 0.35 eV. That puts (+1/0) 2.50 eV below HSE06's conduction-band bottom. That study's energy at a charge of +1 isn't plain r²SCAN's, whose self-interaction tends to spread a carrier. The trapped hole's energy is taken from its orbital, as calculated in the same structure without that carrier.", "At a charge of 0, it has 6 O at 1.94 Å, where Sn had 6 O at 2.06 Å. At a charge of +1, with one unpaired electron and 89% of the atoms' spin on one O, it has 6 O at 1.84 to 2.09 Å, where Sn had 6 O at 2.06 Å. At a charge of +2, it has 5 O at 1.78 to 1.97 Å, where Sn had 6 O at 2.06 Å (of which 1 O is now 2.38 Å away), and lies 0.4 Å off the site, and one O atom has moved 1.3 Å off its site, and two O have formed a bond of 1.43 Å.", "The defect's own relaxation in DD-RSH-CAM gained 0.25 eV at +2, 0.09 eV at +1 and 0.01 eV at 0. With self-interaction taken out, the study in r²SCAN traps a hole 0.35 eV from the valence-band top, at a charge of +1. Methods can differ by half an eV or more on such a carrier, even on one structure.", "At a charge of +1 the defect can capture an electron from the conduction-band bottom, which frees 2.75 eV. The atoms then move, by 3.1 amu^½ Å in mass-weighted distance, and give 1.42 eV to phonons, so the emission peaks at 1.33 eV. Of that relaxation, 0.30 eV is the correction for the cell's size, mostly for the ions' polarisation beyond it. The motion and its forces are only those within the cell. By the forces that set off that motion, the phonons' mean energy is 51 meV, and so the Huang–Rhys factor is 28. That makes the band 0.63 eV wide at half its height in the cold, and 0.73 eV at 300 K. The two states' parabolas cross 0.31 eV up, which is the classical barrier to capture without light. Any error in DD-RSH-CAM's gap passes into these energies. Stiff modes rule the phonons' mean energy, so the Huang–Rhys factor is a lower bound. This hybrid's light, as it's calculated here, wasn't checked against measurement.", "In the study in r²SCAN, the last hole at a charge of +2 is bound hardly more deeply, if at all, than one that traps itself in the perfect crystal, which gains 0.19 eV with its self-interaction avoided. So it may belong or pass to the host, and that charge may not be stable. In our tests on oxides of Zn, Cd or main-group metals, DD-RSH-CAM's gap was usually wider than the measured one, in nine of them by 0.7 eV on average. So this gap may be too wide, and levels may lie nearer one edge or both than is given.", "The search didn't go past a charge of +2, at which two O are bonded to each other. Such a state can often take a further hole, so a higher charge may be stable.", "The search can miss holes that are trapped on separate anions, and the hybrid was given a further start for them only where its notes say so, on one choice of atoms. So a state with several holes may lie lower than any here, by some tenths of an eV or more, which would move or add levels on the valence band's side.", "At a charge of +2, some of the holes are in a bond between the host's own O atoms. In DD-RSH-CAM the lowest such bond that we found in the perfect crystal, calculated likewise, has its own level (+2/0) 0.72 eV above the valence-band top. To move two of the defect's holes into one far away would cost 1.05 eV at +2 (by that bond's energy in the first supercell).", "This Ge has no valence electron left to give once the defect's charge is 0, so at +2 the further holes are on the host's atoms.", "Only the nearest neighbours are listed, so longer bonds may be left out."]}, "run_times": ["HSE06 single point, with a search for lower states, in our DFT code (72 atoms): 282 s on 8 vCPUs (AMD EPYC).", "HSE06 relaxation, with a search for lower states, in our DFT code (72 atoms): 135 s on 8 vCPUs (AMD EPYC).", "HSE06 band edges of the host in our DFT code (6 atoms): 7 s on 16 vCPUs (AMD EPYC).", "HSE06 relaxation of the host's own cell in our DFT code (6 atoms): 16 s on 8 vCPUs (AMD EPYC).", "HSE06 band edges of the host in our DFT code (6 atoms): 15 s on 8 vCPUs (AMD EPYC).", "HSE06 relaxation, with a search for lower states, in our DFT code, 4 runs (72 atoms): 15 to 23 s each on one H200.", "DD-RSH-CAM single point, with a search for lower states, in our DFT code (72 atoms): 334 s on 8 vCPUs (AMD EPYC).", "DD-RSH-CAM relaxation, with a search for lower states, in our DFT code (72 atoms): 217 s on 8 vCPUs (AMD EPYC).", "DD-RSH-CAM band edges of the host in our DFT code (6 atoms): 11 s on 16 vCPUs (AMD EPYC).", "DD-RSH-CAM relaxation of the host's own cell in our DFT code (6 atoms): 16 s on 8 vCPUs (AMD EPYC).", "DD-RSH-CAM band edges of the host in our DFT code (6 atoms): 15 s on 8 vCPUs (AMD EPYC).", "DD-RSH-CAM relaxation, with a search for lower states, in our DFT code, 4 runs (72 atoms): 21 to 33 s each on one H200.", "DD-RSH-CAM single point, with a search for lower states, in our DFT code (72 atoms): 15 s on one H200.", "r²SCAN single point, with a search for lower states, in our DFT code, 3 runs (72 atoms): 32 to 70 s each on 8 vCPUs (AMD EPYC).", "r²SCAN single point of a reference in our DFT code, 2 runs (2 atoms): 3 to 4 s each on 8 vCPUs (AMD EPYC)."]}